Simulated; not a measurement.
{"property": "formation energy and charge levels of a defect in a 2D semiconductor or insulator", "host": "monolayer PtSe₂ (1T)", "formula": "PtSe2", "defect": "N on a site of Se", "symbol": "N_Se", "series": ["Atoms on a site of Se, in monolayer PtSe₂, with what is put in changing", "Monolayers with N on the site of an anion, with the host changing"], "method": "Plane-wave PAW DFT in our DFT code, on a free-standing monolayer that repeats only in its plane, with no symmetry and no vibrations. r²SCAN+rVV10 made 74 rough relaxations in a cell of 36 sites at one k-point, from different sites, remade bonds, random moves and net spins, and from the lowest neutral shapes among 120 relaxations in the learned potential PET-MAD and in another. r²SCAN+rVV10 relaxed the lowest few at each charge in the main cell of 75 sites at Γ, and HSE06, which has no dispersion here, relaxed the lowest few of those, and each charge's shape at the next. r²SCAN+rVV10 also tried HSE06's lowest. rev-vdW-DF2 relaxed only r²SCAN+rVV10's lowest, or failing that HSE06's. Each of these three functionals has its own lattice, which is held. Forces were brought under 0.025 eV/Å. The charges from −2 to +2 were tried. The screened hybrid is a single point on HSE06's structure. It is r²SCAN with a share of exact exchange that follows the sheet's calculated screening, from 6% at short range to 100% at long range. Spin–orbit coupling is only in the values that name it, which are single points with any moment along the normal. Each listed charge's lowest state in the main cell was tested by our DFT code's search for lower electronic states. A charged cell is corrected to a lone defect by our own form of the dielectric-slab correction (after Komsa and others, Phys. Rev. X 4, 031044), with r²SCAN+rVV10's static polarisabilities and the far atoms' potentials.", "lab_check_and_known_error": "This kind missed its lab check for levels, sites and ionisation energies, and passed it for the type of doping. The levels were measured by tunnelling in Mo and W dichalcogenides on substrates, while these sheets are free, and are themselves uncertain by 0.1 to 0.35 eV. With spin–orbit shifts added, HSE06's one-electron levels missed 21 measured depths by 0.30 eV on average (14% of the gap, against a mark of 10%), mostly by being shallower, and ordered 87% of clearly different pairs rightly. Its charge transition levels missed 12 by 0.29 eV (15%), the screened hybrid's by 0.27 (14%), and both ordered only 55% rightly. HSE06 had the measured type of doping in 24 of 26 cases, and the site, shape or spin in 10 of 14, some of them measured on thicker crystals, and two hosts' ionisation energies missed by 3% on average. Before doubtful measurements were set aside those were 25 of 29, 10 of 15 and, for three hosts, 6%. No formation energy was checked against a measurement. In r²SCAN+rVV10, and mostly in Mo and W dichalcogenides, a cell about twice as large moved formation energies and levels by 0.02 eV on average (under 1% of the mean energy or gap), though a shallow carrier's can move by 0.2. In that functional VASP repeated 49 formation energies to 0.02 eV on average (0.7% of their mean size), and 99 levels to under 0.01 eV (0.3% of the gap). In 59 cases from across this kind, a search with three times the starts found an HSE06 state that was over 0.1 eV lower (4% of a typical gap) at 10 of 195 charges, by up to 0.85 eV, though at none in a Mo or W dichalcogenide.", "definitions": "A defect counts as named while its guests stay near their sites and no other atom leaves its own by most of a bond. Other defects of the same atoms, such as swaps, weren't searched in full. Charge transition levels are thermodynamic, between the lowest shapes and spins found at each charge, and include the weakly screened energy of charging a sheet in vacuum. Of the band gaps, only the screened hybrid's and G₀W₀'s have that energy too, so a level just beyond another method's edge (a negative depth) can be inside a free sheet's gap. The screened hybrid's depths can be a few tenths of an eV too large, as its gap is mostly wider than G₀W₀'s and lacks spin–orbit coupling. A substrate or a dielectric would narrow the gap, and make donors and acceptors shallower. A carrier spreads over the cell if its mean weight on the outer half of the atoms is over 60% of that on all. A charge that is only such a carrier isn't counted, and a method that doesn't hold a charge has no value for its levels. A defect that is positive at mid-gap acts as a donor, and one that is negative as an acceptor, while a neutral one may still be a deep trap. There two charges are given where a level lies within 0.1 eV, and a neutral defect's spread carrier counts as given up. The screening length is 2π times the in-plane polarisability. One-electron levels are Kohn–Sham eigenvalues above that method's valence band, aligned by the far atoms with no charge correction. They're among the ten bands on either side of the last filled one, less those that spread over the cell. Without spin or spin–orbit coupling each holds two electrons. HSE06's solid reservoirs have r²SCAN+rVV10's cells, which are scaled to its own minimum unless they hold layers, chains or molecules. In a limit that is rich in one of the host's elements, the monolayer sets the other's, and no further compound is considered. A method in which the monolayer is unstable against its elements has no such limits. Heights count from the bent sheet, and nearest atoms are in Å from the defect's middle, with z along the normal. Moments are Hirshfeld's. A small v is a vacancy.", "notes": ["HSE06 suits metals poorly, so its formation energies that rest on metallic Pt are less sure, though the levels don't rest on that. In HSE06, r²SCAN+rVV10 and rev-vdW-DF2 that metal has a cohesion of about 4.9, 6.1 and 5.9 eV an atom.", "In r²SCAN+rVV10 the level to the charge +2 lies well inside the valence band, and isn't listed.", "At the charge -2, r²SCAN+rVV10 didn't hold a further electron at the defect.", "In the screened hybrid the charge +1 is stable over less than 0.15 eV, which is within the method's error.", "In HSE06 the charge -1 is stable over less than 0.15 eV, which is within the method's error."], "host_values": {"lattice_constants_Å": {"HSE06": [3.692], "r²SCAN+rVV10": [3.684], "rev-vdW-DF2": [3.719]}, "bonds_in_HSE06_Å": {"Pt–Se": [2.5]}, "band_gap_eV": {"HSE06": 1.98, "screened hybrid": 2.47, "r²SCAN+rVV10": 1.57, "rev-vdW-DF2": 1.3, "r²SCAN+rVV10 with spin–orbit coupling": 1.4, "G₀W₀ from r²SCAN, on HSE06's structure": 2.35}, "valence_band_from_the_vacuum_eV": {"HSE06": -6.13, "screened hybrid": -6.44, "r²SCAN+rVV10": -5.95, "rev-vdW-DF2": -5.86, "r²SCAN+rVV10 with spin–orbit coupling": -5.75}, "static_screening_length_in_r²SCAN+rVV10_Å": 45.9, "formation_energy_eV_per_formula_unit": {"HSE06": -1.55, "r²SCAN+rVV10": -1.06, "rev-vdW-DF2": -0.88}}, "formation_energy_when_neutral_eV": {"from N₂ gas and solid Se (P3_121)": {"HSE06": 3.64, "r²SCAN+rVV10": 3.19, "rev-vdW-DF2": 3.1}, "on the two limits": "They are lower bounds, since a guest's own compounds with the host's elements may form first, which can raise them by several eV.", "Pt-rich, with N from N₂ gas": {"HSE06": 2.86, "r²SCAN+rVV10": 2.66, "rev-vdW-DF2": 2.66}, "Se-rich, with N from N₂ gas": {"HSE06": 3.64, "r²SCAN+rVV10": 3.19, "rev-vdW-DF2": 3.1}}, "charge_with_the_Fermi_level_at_mid_gap": {"HSE06": "0", "screened hybrid": "0", "r²SCAN+rVV10": "0", "rev-vdW-DF2": "0"}, "charges_stable_within_the_gap": {"HSE06": [0, -1], "screened hybrid": [1, 0, -1]}, "charge_transition_levels": [{"transition": "(+1/0)", "caution": "Some of these results are doubtful; see the notes after them.", "from_the_vacuum_eV": {"HSE06": -6.47, "screened hybrid": -6.4, "r²SCAN+rVV10": -6.25, "rev-vdW-DF2": -5.99, "r²SCAN+rVV10 with spin–orbit coupling": -6.22}, "above_the_valence_band_eV": {"HSE06": -0.34, "screened hybrid": 0.05, "r²SCAN+rVV10": -0.3, "rev-vdW-DF2": -0.13, "r²SCAN+rVV10 with spin–orbit coupling": -0.47}, "below_the_conduction_band_eV": {"HSE06": 2.32, "screened hybrid": 2.43, "r²SCAN+rVV10": 1.87, "rev-vdW-DF2": 1.43, "r²SCAN+rVV10 with spin–orbit coupling": 1.86}, "notes_on_the_results": {"caution": ["At the charge +1 the carrier is lower when spread over the cell in HSE06, where a higher state that holds it is counted."]}}, {"transition": "(0/-1)", "from_the_vacuum_eV": {"HSE06": -4.28, "screened hybrid": -4.33, "r²SCAN+rVV10": -4.36, "rev-vdW-DF2": -4.54, "r²SCAN+rVV10 with spin–orbit coupling": -4.36}, "above_the_valence_band_eV": {"HSE06": 1.85, "screened hybrid": 2.11, "r²SCAN+rVV10": 1.59, "rev-vdW-DF2": 1.32, "r²SCAN+rVV10 with spin–orbit coupling": 1.39}, "below_the_conduction_band_eV": {"HSE06": 0.12, "screened hybrid": 0.36, "r²SCAN+rVV10": -0.02, "rev-vdW-DF2": -0.02, "r²SCAN+rVV10 with spin–orbit coupling": 0.0}}], "agreement_of_the_methods": "HSE06, r²SCAN+rVV10 and rev-vdW-DF2 agree on the sign of the formation energy from the elements, and span 0.54 eV, or 15% of the largest. HSE06, screened hybrid, r²SCAN+rVV10 and rev-vdW-DF2 agree on its charge at mid-gap. From the vacuum, the 4 functionals' (+1/0) levels span 0.48 eV, or 24% of HSE06's gap. From the vacuum, the 4 functionals' (0/-1) levels span 0.26 eV, or 13% of HSE06's gap.", "states": [{"charge": 1, "method": "HSE06", "net_spin_μB": 0, "structure": "One N lies 0.85 Å inwards from a site of Se, with 3 Pt at 2.05 Å.", "Bader_charges_e": ["N -0.64"], "one_electron_levels_in_the_gap_eV": {"HSE06": ["0.67: empty, 43% on N, 31% on Se, 26% on Pt"], "r²SCAN+rVV10 with spin–orbit coupling": ["0.17 (×2): empty", "1.34 (×2): empty", "1.39 (×2): empty"]}, "charge_correction_eV": 0.73, "nearest_atoms": ["N 0.00 0.00 0.32", "Pt 0.00 -1.99 -0.19", "Pt 1.72 0.99 -0.19", "Pt -1.72 0.99 -0.19", "Se -1.92 -1.11 -1.54", "Se 1.92 -1.11 -1.54", "Se 0.00 2.22 -1.54", "Se 3.57 0.00 1.19", "Se 1.78 3.10 1.19", "Se -3.57 0.00 1.19", "Se -1.78 3.10 1.19", "Se -1.79 -3.09 1.20", "Se 1.79 -3.09 1.20"]}, {"charge": 0, "method": "HSE06", "net_spin_μB": 1, "structure": "One N lies 0.76 Å inwards from a site of Se, with 3 Pt at 2.10 Å. The sheet bends by 0.1 Å across the cell.", "largest_moments_μB": ["N 0.76", "Pt 0.05", "Pt 0.05", "Pt 0.05"], "Bader_charges_e": ["N -0.68"], "one_electron_levels_in_the_gap_eV": {"HSE06": ["1.93: down, empty, 48% on Se, 37% on Pt, 16% on N"], "r²SCAN+rVV10 with spin–orbit coupling": ["1.27: empty"]}, "nearest_atoms": ["N 0.00 0.00 0.41", "Pt 0.00 -2.01 -0.20", "Pt -1.74 1.01 -0.19", "Pt 1.74 1.01 -0.20", "Se 0.00 2.19 -1.53", "Se -1.89 -1.09 -1.53", "Se 1.89 -1.09 -1.53", "Se -1.78 3.10 1.19", "Se 1.80 -3.09 1.19", "Se 1.78 3.10 1.19", "Se -1.80 -3.09 1.19", "Se 3.58 -0.01 1.19", "Se -3.58 -0.01 1.19"]}, {"charge": -1, "method": "HSE06", "net_spin_μB": 0, "structure": "One N lies 0.55 Å inwards from a site of Se, with 3 Pt at 2.14 Å. The sheet bends by 0.2 Å across the cell.", "Bader_charges_e": ["N -0.75"], "one_electron_levels_in_the_gap_eV": {"HSE06": ["0.74: filled, 43% on N, 34% on Se, 23% on Pt"], "r²SCAN+rVV10 with spin–orbit coupling": ["0.10 (×2): filled", "0.69 (×2): filled"]}, "charge_correction_eV": 0.75, "nearest_atoms": ["N 0.00 0.00 0.60", "Pt 0.00 -1.98 -0.22", "Pt -1.71 0.99 -0.22", "Pt 1.71 0.99 -0.22", "Se 0.00 2.16 -1.54", "Se 1.87 -1.08 -1.54", "Se -1.87 -1.08 -1.54", "Se -1.77 3.10 1.17", "Se 1.80 -3.08 1.17", "Se 3.56 -0.02 1.17", "Se 1.76 3.10 1.17", "Se -1.80 -3.08 1.17", "Se -3.56 -0.02 1.17"]}], "lowest_neutral_shapes_of_the_search": [{"method": "r²SCAN+rVV10, roughly, in the small cell", "above_the_lowest_eV": 0.0, "net_spin_μB": 1, "structure": "One N lies 0.73 Å inwards from a site of Se, with 3 Pt at 2.11 Å."}, {"method": "r²SCAN+rVV10, roughly, in the small cell", "above_the_lowest_eV": 1.93, "net_spin_μB": 1, "structure": "One Se lies 0.31 Å outwards and 1.13 Å sideways from a site of Se, with 1 N at 1.86 Å and 2 Pt at 2.42 and 2.56 Å. From it, that site's other neighbours are 1 Pt at 3.64 Å. One N lies 0.07 Å inwards and 0.89 Å sideways from a site of Se, with 1 Se at 1.86 Å and 2 Pt at 2.20 Å. From it, that site's other neighbours are 1 Pt at 3.31 Å. Those two sites are 3.69 Å apart, in one plane of atoms."}, {"method": "r²SCAN+rVV10, roughly, in the small cell", "above_the_lowest_eV": 1.93, "net_spin_μB": 1, "structure": "One N lies 1.16 Å inwards and 0.09 Å sideways from a site of Se, with 1 Se at 2.01 Å and 3 Pt at 2.13 (×2) and 2.15 Å. Of the host's atoms, these have drawn apart: Pt–Se from 2.51 to 3.39 Å."}], "run_times": ["r²SCAN+rVV10 single point in our DFT code (36 atoms): 16 s on 4 vCPUs (AMD EPYC).", "r²SCAN+rVV10 rough relaxations of the search, up to eight in turn, in our DFT code, 16 runs (36 atoms): 66 to 1,790 s each on 4 vCPUs (AMD EPYC, Intel Xeon).", "relaxations with a learned potential, and not DFT (36 atoms): 7 s on one shared H100.", "relaxations with the learned potential PET-MAD, and not DFT (36 atoms): 47 s on 16 vCPUs (Intel Xeon).", "r²SCAN+rVV10 single point in our DFT code, 5 runs (75 atoms): 33 to 81 s each on 16 vCPUs (AMD EPYC).", "r²SCAN+rVV10 relaxation in our DFT code, 9 runs (75 atoms): 60 to 298 s each on 16 vCPUs (AMD EPYC).", "HSE06 single point in our DFT code (75 atoms): 195 s on 16 vCPUs (AMD EPYC).", "HSE06 relaxation in our DFT code, 4 runs (75 atoms): 12 to 17 s each on one H200.", "HSE06 relaxation in our DFT code, 2 runs (75 atoms): 15 to 19 s each on one H100.", "HSE06 search for a lower electronic state in our DFT code (75 atoms): 64 s on one H100.", "r²SCAN+rVV10 search for a lower electronic state in our DFT code, 3 runs (75 atoms): 209 to 502 s each on 16 vCPUs (AMD EPYC).", "screened hybrid single point in our DFT code (75 atoms): 23 s on one H200.", "screened hybrid single point with a search for a lower electronic state in our DFT code, 2 runs (75 atoms): 40 to 44 s each on one H100.", "rev-vdW-DF2 single point in our DFT code (75 atoms): 33 s on 16 vCPUs (AMD EPYC).", "rev-vdW-DF2 relaxation with a search for a lower electronic state in our DFT code, 3 runs (75 atoms): 68 to 166 s each on 16 vCPUs (AMD EPYC).", "r²SCAN+rVV10 spin–orbit single point in our DFT code (75 atoms): 12 s on one H100.", "r²SCAN+rVV10 spin–orbit single point with a search for a lower electronic state in our DFT code, 2 runs (75 atoms): 19 to 29 s each on one H200.", "HSE06 search for a lower electronic state in our DFT code, 2 runs (75 atoms): 36 to 77 s each on one H200.", "screened hybrid single point with a search for a lower electronic state in our DFT code (75 atoms): 4,377 s on 16 vCPUs (AMD EPYC).", "r²SCAN+rVV10 spin–orbit single point with a search for a lower electronic state in our DFT code (75 atoms): 20 s on one H100."]}